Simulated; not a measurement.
{"formula": "GaN", "space_group": "Fm-3m", "property": "spin–orbit splittings at the band edges", "method": {"name": "r²SCAN with spin–orbit coupling", "program": "dft", "known_error": "In our tests on 11 semiconductors with no atom heavier than tellurium, r²SCAN's split-off energies were typically 5% under the measured ones (in Carrier and Wei, arXiv:cond-mat/0403409), while its gaps are usually too narrow, and its spin splittings have had only one test against measurement (Sakano et al., arXiv:1205.3005)."}, "notes": ["The bands, and so the gap, were made self-consistent with spin–orbit coupling, with no atom moved.", "The crystal has an inversion, which with time reversal keeps every level twofold, so no band's spins are split.", "Coordinates of k are in the reciprocal axes of the conventional cell.", "The remaining notes are on the crystal's structure and ground state.", "A real form can lie above another if it is made at high pressure or temperature. DFT can also misrank two forms, as r²SCAN puts rutile above anatase, and hcp Co above bcc.", "The gap in r²SCAN is typically 20 to 30% too narrow, by our tests."], "values": {"r²SCAN_gap_without_the_coupling_eV": 1.16, "r²SCAN_gap_with_the_coupling_eV": 1.16, "valence_top_at": "near k = (0.35, 0.35, 0)", "conduction_bottom_at": "X", "valence_spin_splitting_meV": 0, "valence_spin_splitting_coefficient_α_eV_Å": 0, "conduction_spin_splitting_meV": 0, "conduction_spin_splitting_coefficient_α_eV_Å": 0}, "measured": ["Measured on GaN (2H, P63mc): band gap 3.39 eV (300 K).", "Measured on GaN (hexagonal): band gap 3.4 eV (298 K, direct, approximate)."], "structure": {"cell": {"a": 4.217}, "sites": [["Ga", "4a", 0, 0, 0], ["N", "4b", 0.5, 0.5, 0.5]], "relaxed_in": "r²SCAN", "starting_structure": "a calculated one from the Materials Project"}, "ground_state": {"method": "r²SCAN", "program": "dft", "energy_above_hull_meV_per_atom": 475, "magnetic_order": "none"}, "notes_on_the_results": {"notes": ["Without the coupling, neither edge is a threefold level that lies clear of the other bands, so no split-off energy is given.", "The remaining notes are on the crystal's structure and ground state.", "The crystal lies 475 meV per atom above another structure of this formula, one from the Materials Project in space group P6_3mc."]}, "run_times": {"this_property": ["r²SCAN+SOC single point with band energies (2 atoms, 8×8×8 k-mesh, with a search for the band edges over many further k-points): 6 s on 4 vCPUs (AMD EPYC)."]}}